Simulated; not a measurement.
{"property": "binding of a point defect to a dislocation", "host": "Si", "host_structure": "diamond-cubic", "dislocation": "90° Shockley partial", "burgers_vector": "1/6⟨112⟩, 2.22 Å long", "line": "⟨110⟩", "glide_plane": "{111}", "form": "glide set, with the double-period reconstruction", "defect": "Nb in place of Si", "series": ["Substitutes for Si, and its vacancy, at the 90° Shockley partial (double period) in Si, by defect", "Nb in place of Si at the dislocations of Si, by dislocation", "Substitutional Nb at the 90° Shockley partial (double period) in diamond-cubic elements, by host"], "definition": "The defect's energy in the perfect crystal less that at its best place found at the core, each over the same cell without it, so that a positive value means attraction. The defect is defined by the atoms added and removed, and may take any shape. The main value has the Fermi level at the middle of each method's own gap, and on each side the charge that HSE06 makes stable there, among those found. The cores' own bands keep their filling.", "cell": "A periodic cell of 576 atoms, 15.4 Å long along the line, has two straight dislocations of opposite sign, joined by a ribbon of intrinsic stacking fault. Each lies 19 Å from the nearest other, and the cell was strained to cancel its mean stress, except along the line. One dislocation takes the defect.", "method": "Plane-wave PAW DFT in our DFT code, at 0 K, with no vibrations or spin–orbit coupling. Every run has a cutoff of 330 eV (the middle of its fade, and below the program's default for many elements) and Gaussian smearing of 0.01 eV. r²SCAN relaxed the structures, at its own lattice. The values in HSE06 and a dielectric-dependent r²SCAN hybrid (8.5% exact exchange, which is 1/ε∞ in r²SCAN) are single points on those. Each supercell's energy follows our DFT code's search for lower electronic states, magnetic ones included. The reference is a perfect supercell of 576 atoms with the same length along the line. Forces are under 0.02 eV/Å, at the k-point (¼, ¼, ¼). Charged cells have Kumagai and Oba's correction, with r²SCAN's static permittivity (a mean of 11.7), and the two cells are aligned by the potential at the atoms farthest from the cores. A charge counts only where our own test finds its carriers bound to the defect, and not spread through the cell or along a core. A carrier that only a hybrid's own relaxation would trap is missed.", "search": "At the core the learned potential PET-MAD made 79 relaxations, from unlike sites and from random leaps. At each charge of the main search another learned potential relaxed 59 starts. DFT relaxed 15 structures: the lowest of those and some sites picked for their strain or bonding, and at other charges its own lowest. The perfect crystal was searched likewise, with 8 in DFT.", "known_errors": "This kind of calculation missed its small check against measurements. In Si, r²SCAN binds neutral O 44% and neutral B 90% more strongly than measured, and neutral Au 53% more weakly, though measurements average over sites. A weaker check of sites, mostly against images of nitride alloys, passed with 9 of 10: in eight cases in GaN, AlN and diamond (four from one experiment) r²SCAN puts the solute on the observed side of the core, as its size alone would, and in GaN it picks the dislocation that gathers more Al, but not the one that gathers more Mg. Binding energies in other hosts, and the charge levels, are unchecked. In 15 repeats, a cell with 1.8 times the atoms changed r²SCAN's binding by 0.025 eV (3%) on average, and by up to 0.08 eV (20%) for a charged dopant in GaAs. In 5, a longer line changed it by 0.016 eV (1%) on average. In 29 random cases, two searches from different seeds, one twice as wide and neither with exchanges of atoms, gave main values within 0.05 eV in 25. For a vacancy and an interstitial in SiC they differed by 0.6 and 0.7 eV (19 and 66%). In 6 cases the energy at some charge differed by over 0.1 eV, so the other charges and the levels are less sure. On 67 bindings in 14 semiconductors, r²SCAN in VASP differed by 0.024 eV (2%) on average, and at most by 0.18 eV (43%), for Cu in InP. That leaves out five in which VASP ended in another spin state, and those in which it gave no value. In 58 tests of r²SCAN, PBEsol and RPBE on small cells, these settings gave forces within 0.5% of those at 600 eV with the default cores.", "charge": {"at_the_core": 0, "in_the_perfect_crystal": 0}, "binding_energy_eV": {"r²SCAN": 1.4, "HSE06": 1.43, "dielectric-dependent r²SCAN hybrid": 1.4}, "agreement": "All find attraction. They span 0.03 eV, or 2% of their mean size.", "by_charge": {"+1": {"r²SCAN at the core": "8 Si at 2.44–3.03 Å, 0.0 μB", "r²SCAN in the perfect crystal": "4 Si at 2.46–2.78 Å, 0.0 μB", "binding_eV": {"r²SCAN": 1.26, "HSE06": 1.31}}, "0": {"r²SCAN at the core": "5 Si at 2.41–2.78 Å, 1.0 μB", "r²SCAN in the perfect crystal": "4 Si at 2.51–2.52 Å, 1.0 μB", "binding_eV": {"r²SCAN": 1.4, "HSE06": 1.43}}, "−1": {"r²SCAN at the core": "10 Si at 2.55–3.08 Å, 0.0 μB", "r²SCAN in the perfect crystal": "4 Si at 2.50 Å, 2.0 μB", "binding_eV": {"r²SCAN": 1.27, "HSE06": 1.33}}}, "charge_levels": {"about": "Transitions between the charges that count, in eV above the perfect crystal's valence edge, so with no shallow, hydrogen-like ones. HSE06 has only the charges that r²SCAN makes stable in or near its gap, at the core or in the crystal. The core's are given only within the window in which the clean core stays neutral, as judged by the clean array's bands and by opening a bond to trap two carriers.", "r²SCAN": {"crystal's_gap": 0.77, "in_the_perfect_crystal": {"+1/0": 0.21, "0/−1": 0.39}, "window": [0.07, 0.59], "at_the_core": {"0/−1": 0.51}, "binding_eV_with_the_Fermi_level_at_the_window's_ends": [1.26, 1.27]}, "HSE06": {"crystal's_gap": 1.15, "in_the_perfect_crystal": {"+1/0": 0.4, "0/−1": 0.66}, "window": [0.09, 0.97], "at_the_core": {"+1/0": 0.27, "0/−1": 0.77}, "binding_eV_with_the_Fermi_level_at_the_window's_ends": [1.31, 1.33]}}, "by_place": {"about": "r²SCAN's binding at each unlike place that it relaxed, with the charge 0 there and in the perfect crystal.", "columns": ["x from the core's middle (Å)", "y", "the clean site's volume (% over the crystal's)", "nearest atoms", "binding (eV)"], "rows": [[-0.1, 0.4, 2.3, "5 Si at 2.41–2.78 Å", 1.4], [2.2, 0.6, -2.7, "9 Si at 2.53–3.13 Å", 1.39], [2.0, -0.7, -2.7, "7 Si at 2.49–2.89 Å", 1.31], [-1.4, -1.0, 0.8, "8 Si at 2.43–2.96 Å", 1.2], [1.4, -0.8, 0.0, "7 Si at 2.45–3.06 Å", 1.09], [-0.1, 2.6, 6.6, "4 Si at 2.49–2.58 Å", 0.72], [-2.1, -3.0, -5.9, "6 Si at 2.41–2.85 Å", 0.06], [-11.0, -8.9, 0.1, "4 Si at 2.51–2.52 Å", 0.01, "between the dislocations"]]}, "structures_in_r²SCAN": {"about": "Of the main states. Atoms are given in Å from the guest, with z along the line, and at the core y normal to {111}. The crystal's nearest neighbours are 2.36 Å apart. A Löwdin charge depends on its basis, and suits only a comparison of the two places.", "clean_core": {"period_ang": 7.7, "in_7.70_ang_of_line": {"rings_of_3_4_5_or_7_atoms": {"5": 4, "7": 8}, "atoms_without_their_four_usual_neighbours": {}}, "shortest_and_longest_bonds_ang": {"Si–Si": [2.31, 2.46]}, "least_and_greatest_bond_angle_deg": [94, 134]}, "at_the_core": {"ang_from_the_core's_middle": 0.4, "side": "level with its middle", "clean_site's_Voronoi_volume_percent_over_the_crystal's": 2.3, "clean_site's_neighbours": {"Si": 4}, "electron's_potential_energy_at_the_clean_site_over_the_far_atoms'_eV": -0.11, "nearest_atoms": "5 Si at 2.41–2.78 Å", "ang_off_its_site": 0.82, "host_atoms_that_moved_over_0.3_bonds": 1, "Lowdin_charge_e": 0.48, "moment_added_to_the_cell_muB": 1.0, "guest's_Hirshfeld_moment_muB": 0.67, "atoms": ["Nb 0.00 0.00 0.00", "Si 0.10 -1.01 -2.19", "Si 0.84 -0.90 2.21", "Si 0.06 2.49 -0.55", "Si -2.52 -0.80 -0.59", "Si 2.58 -0.80 -0.62", "Si 0.16 -3.08 1.42", "Si -1.14 3.18 1.40", "Si -0.62 0.05 3.73", "Si -3.72 0.08 1.29", "Si 2.36 3.19 -0.56", "Si 3.93 0.04 1.18", "Si -0.06 2.36 3.38", "Si 0.18 -3.30 -2.46", "Si 1.18 -4.01 -0.48", "Si -1.16 3.24 -2.44", "Si -0.54 0.07 -4.19"]}, "in_the_perfect_crystal": {"nearest_atoms": "4 Si at 2.51–2.52 Å", "ang_off_its_site": 0.0, "host_atoms_that_moved_over_0.3_bonds": 0, "Lowdin_charge_e": 0.6, "moment_added_to_the_cell_muB": 1.0, "guest's_Hirshfeld_moment_muB": 0.73, "relaxation_volume_from_the_cell's_pressure_ang3": 10.0, "atoms": ["Nb 0.00 0.00 0.00", "Si 1.20 -0.85 -2.04", "Si 1.20 -0.85 2.04", "Si -0.01 2.51 0.00", "Si -2.38 -0.82 0.00", "Si -0.01 0.00 -3.86", "Si -0.01 0.01 3.87", "Si 2.25 3.15 0.00", "Si -2.22 -3.17 0.00", "Si -1.13 3.18 -1.95", "Si -3.38 0.01 1.95", "Si -3.38 0.01 -1.95", "Si -1.13 3.18 1.95", "Si 3.39 -0.01 -1.94", "Si 1.13 -3.19 1.94", "Si 3.39 -0.01 1.95", "Si 1.14 -3.19 -1.95"]}}, "run_times": ["r²SCAN relaxation of the host alone in the dipole's cell, with a search for lower electronic states, in our DFT code (576 atoms): 339 s on 32 vCPUs (AMD EPYC).", "a search of a defect's sites and shapes, with the learned potential PET-MAD, 2 runs (576 atoms): 189 to 396 s each on 16 vCPUs (AMD EPYC).", "r²SCAN relaxation of the defect in the dipole's cell, with a search for lower electronic states, in our DFT code, 15 runs (576 atoms): 49 to 110 s each on one H100.", "relaxations with a learned potential, and not DFT, 6 runs (576 atoms): 5 to 12 s each on one shared H100.", "r²SCAN relaxation of the host after the guest has left, in the dipole's cell, with a search for lower electronic states, in our DFT code, 2 runs (576 atoms): 29 to 34 s each on one H100.", "HSE06 single point of the defect in the dipole's cell, with a search for lower electronic states, in our DFT code, 3 runs (576 atoms): 63 to 67 s each on one H100.", "HSE06 single point of the host alone in the dipole's cell, with a search for lower electronic states, in our DFT code (576 atoms): 44 s on one H200.", "r²SCAN relaxation of carriers that the clean core traps, in the dipole's cell, with a search for lower electronic states, in our DFT code, 2 runs (576 atoms): 328 to 339 s each on 32 vCPUs (AMD EPYC).", "dielectric-dependent r²SCAN hybrid single point of the defect in the dipole's cell, with a search for lower electronic states, in our DFT code (576 atoms): 79 s on one H100.", "dielectric-dependent r²SCAN hybrid single point of the host alone in the dipole's cell, with a search for lower electronic states, in our DFT code (576 atoms): 54 s on one H200.", "r²SCAN relaxation of the host alone in the perfect supercell, with a search for lower electronic states, in our DFT code (576 atoms): 321 s on 32 vCPUs (AMD EPYC).", "r²SCAN relaxation of the defect in the perfect supercell, with a search for lower electronic states, in our DFT code, 8 runs (576 atoms): 796 to 2,821 s each on 32 vCPUs (AMD EPYC).", "HSE06 single point of the defect in the perfect supercell, with a search for lower electronic states, in our DFT code, 2 runs (576 atoms): 51 to 180 s each on one H200.", "HSE06 single point of the host alone in the perfect supercell, with a search for lower electronic states, in our DFT code (576 atoms): 47 s on one H100.", "HSE06 single point of the defect in the perfect supercell, with a search for lower electronic states, in our DFT code (576 atoms): 156 s on one H100.", "dielectric-dependent r²SCAN hybrid single point of the defect in the perfect supercell, with a search for lower electronic states, in our DFT code (576 atoms): 182 s on one H200.", "dielectric-dependent r²SCAN hybrid single point of the host alone in the perfect supercell, with a search for lower electronic states, in our DFT code (576 atoms): 56 s on one H200."]}